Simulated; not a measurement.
{"formula": "Ca4MgF10", "space_group": "I4/m", "property": "elastic stiffness", "method": {"name": "r²SCAN, from the stresses under strains of about 1% with the atoms relaxed, at 0 K", "program": "dft", "known_error": "In our tests of r²SCAN on semiconductors and insulators without moments, the bulk modulus was typically 6% from the measured one (167 crystals), and the shear modulus 4%, mostly too high (57)."}, "notes": ["The constants are the independent ones, in Voigt's notation, with x along a and y in the plane of a and b.", "The first three moduli are a polycrystal's, as Hill's means of Reuss's and Voigt's bounds, and they give the sound speeds and the Debye temperature. The hydrostatic bulk modulus is a single crystal's, in the limit of zero pressure. The minimum conductivity is Cahill's estimate of what vibrations alone would carry in the same solid fully disordered, at high temperature, and isn't the crystal's.", "An elastically stable crystal can still have unstable vibrations.", "The remaining notes are on the crystal's structure and ground state.", "The gap of a halide in r²SCAN is typically 25 to 35% too narrow, by our tests."], "caution": "Some of these results are doubtful; see the notes after them.", "values": {"bulk_modulus_GPa": 93.9, "shear_modulus_GPa": 26.8, "young_modulus_GPa": 73.4, "poisson_ratio": 0.37, "elastically_stable": true, "elastic_constants_GPa": {"C11": 172, "C12": 61.1, "C13": 47.8, "C33": 187, "C44": 8.8, "C66": 40.3, "C16": 19.9}, "density_g_per_cm3": 3.26, "hydrostatic_bulk_modulus_GPa": 93.9, "bulk_modulus_bounds_GPa": [93.9, 93.9], "shear_modulus_bounds_GPa": [17.0, 36.6], "universal_anisotropy_index": 5.8, "bulk_over_shear_modulus": 3.5, "young_moduli_along_x_y_z_GPa": [127, 127, 167], "linear_compressibilities_along_x_y_z_per_TPa": [3.56, 3.56, 3.53], "longitudinal_sound_speed_km_per_s": 6.3, "transverse_sound_speed_km_per_s": 2.87, "mean_sound_speed_km_per_s": 3.23, "debye_temperature_K": 412, "minimum_lattice_thermal_conductivity_W_per_m_K": 1.2}, "structure": {"cell": {"a": 8.444, "c": 5.347}, "sites": [["Ca", "8h", 0.2028, 0.3992, 0], ["Mg", "2a", 0, 0, 0], ["F", "4d", 0, 0.5, 0.25], ["F", "16i", 0.0969, 0.1913, 0.2391]], "relaxed_in": "r²SCAN", "starting_structure": "a calculated one from the Alexandria database"}, "ground_state": {"method": "r²SCAN", "program": "dft", "energy_above_hull_meV_per_atom": 55, "magnetic_order": "none"}, "notes_on_the_results": {"notes": ["The crystal is so anisotropic that its polycrystal's shear modulus, and what follows from that, is only a rough guide."]}, "run_times": {"this_property": ["r²SCAN relaxation in a fixed cell for the elastic constants, 5 runs (15 atoms, 96 k-points): from 4 s (2 steps) to 19 s (4 steps) on 16 vCPUs, summing to 52 s."]}}